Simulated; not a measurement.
{"title": "The residual resistivity of Al (fcc) with H between the sites, 2.9 for each 100 of all its sites", "composition, at.%": {"Al": 97.2, "H": 2.8}, "the perfect crystal": "Al (fcc), Fm-3m (225)", "series": ["The residual resistivity of Al (fcc) with H between the sites", "The residual resistivity of Al (fcc) with defects, about 3 for each 100 of all the crystal's sites", "The residual resistivity of conductors with H between the sites, about 3 for each 100 of all the crystal's sites"], "method": "The Kubo–Greenwood formula, summed by our own script on the levels and velocities of plane-wave PAW DFT in VASP 6.6.1, in r²SCAN, PBEsol and LDA, all on structures that PBEsol relaxed at 400 eV on 2×2×2 k-points. Each method has one self-consistent run on each cell, on 8 other inequivalent k-points, at 400 eV, with a Gaussian smearing of 0.1 eV and the PBE PAW datasets H and Al. The runs have no spin, and no moments were tried. A periodic cell conducts perfectly by itself, so each one's conductivity, as a mean over directions, was summed with an added scattering rate η of 0.1 to 0.5 eV (a Lorentzian's half width), and fitted to 1/(ρ + aη) + cη. The result is the cells' mean ρ, and the extrapolation is our own. The atoms are at rest, so it leaves out phonons, as well as grain boundaries, surfaces, spin–orbit coupling and localisation beyond the cell.", "structures found by": "Three supercells of different shapes each had 208 Al sites. In each, 6 H atoms were put at random, but at least 2.1 Å apart, on images of one place. That place is the lowest that the learned potential PET-MAD found for a lone one, by relaxing it from 3 holes and points between neighbours. Each cell was shaken and relaxed on PET-MAD, and PBEsol then relaxed its atoms and its cell. The disorder is frozen in, and wasn't annealed. We didn't calculate whether the crystal would hold so much, or would hold it in this form, so a real film may instead have other defects, clusters or a second phase.", "our tests": "We compared about 680 of our results with about 3 defects for each 100 sites, in PBEsol, with the dilute limit by another method and program, which they needn't match exactly. In hosts with ample carriers, about 530 defects with no spin gave a median of 0.99 times that limit, with four fifths between 0.78 and 1.22 times, and all between 0.3 and 2.5. Another 70 weak scatterers, whose limit is under 5 µΩ·cm, gave 0.8 to 2.3 times, and 34 that were run with spin 0.2 to 1.9. In semimetals and other hosts with few carriers, 46 gave 0.1 to 3.3 times. That leaves out the cases that we call unresolved and ten whose guests lay in another place, and no larger amount was compared. The functionals share these errors, so their spread is no bound on them.", "lab check": "This method narrowly passed its lab check on crystals. r²SCAN (or PBEsol, for three with moments) was off by a factor of 1.32 on average, where our limit for passing is 1.35, against the measured residual resistivities of 21 crystals with 2 to 26% of vacancies or solutes. It gave 0.6 to 1.3 times the measured value, but 3.5 times for one nitride whose perfect crystal is unstable. It put in the right order all ten pairs that differ only in amount, and whose measured values differ by over 20%. None had interstitials or exchanged atoms, and none was of NiAl, TiN, Ru, Mo, Rh or Ir.", "results": {"r²SCAN": {"the residual resistivity, in µΩ·cm": 2.6, "the same from each cell alone, µΩ·cm": [2.5, 2.4, 2.8], "the same from η of 0.2 to 0.6 eV, µΩ·cm": 2.8, "the same for the perfect crystal, which should give zero, µΩ·cm": 0.0, "states at the Fermi level, per eV and atom": 0.38, "the perfect crystal's states there": 0.41}, "PBEsol": {"the residual resistivity, in µΩ·cm": 2.3, "the same from each cell alone, µΩ·cm": [2.2, 2.2, 2.4], "the same from η of 0.2 to 0.6 eV, µΩ·cm": 2.6, "the same for the perfect crystal, which should give zero, µΩ·cm": 0.1, "states at the Fermi level, per eV and atom": 0.4, "the perfect crystal's states there": 0.43}, "LDA": {"the residual resistivity, in µΩ·cm": 2.2, "the same from each cell alone, µΩ·cm": [2.1, 2.1, 2.4], "the same from η of 0.2 to 0.6 eV, µΩ·cm": 2.5, "the same for the perfect crystal, which should give zero, µΩ·cm": 0.1, "states at the Fermi level, per eV and atom": 0.4, "the perfect crystal's states there": 0.42}}, "the methods' range, as % of their mean": 17, "the resistivity over the number of defects for each 100 of all the sites, µΩ·cm": {"r²SCAN": 0.9, "PBEsol": 0.8, "LDA": 0.76}, "each element's rough share of the states at the Fermi level within the atoms' spheres, in r²SCAN, %": {"Al": 100, "H": 0}, "the relaxed cells, in PBEsol": {"density, g/cm³": 2.75, "the perfect crystal's density, g/cm³": 2.76, "swelling over the perfect crystal with as many sites, % by volume (unsure by 0.5 points or more)": 0.7, "a guest's mean number of host atoms within 1.25 times its distance from the second nearest": {"Al": 4.0}, "the largest principal strain of any cell against the perfect crystal, at equal volumes, % (unsure by up to 2 points)": 0.2, "rms move of the atoms from their sites, Å": 0.05, "shortest and typical distance from an atom of the first element to the nearest of the second, Å": {"H–H": [2.7, 5.52], "H–Al": [1.83, 1.86], "Al–Al": [2.73, 2.82]}}, "the first cell": {"vectors, Å": [[4.023, -10.061, 10.058], [4.025, -8.061, -12.083], [14.111, 6.053, 0.004]], "atoms, Å": [["H", 15.15, -1.03, -5.02], ["H", 17.07, -2.94, -5.01], ["H", 3.01, -5.02, 5.0], ["H", 11.09, -5.03, -11.07], ["H", 5.05, -9.07, 9.07], ["H", 7.05, -9.06, 1.0], ["Al", 18.13, -4.06, -10.05], ["Al", 18.14, -6.07, -8.07], ["Al", 18.13, -8.04, -6.05], ["Al", 16.13, -12.05, -4.06], ["Al", 18.14, -10.05, -4.04], ["Al", 20.13, -8.03, -4.05], ["Al", 16.18, -14.01, -2.1], ["Al", 18.15, -12.04, -2.03], ["Al", 20.16, -10.05, -2.02], ["Al", 12.16, -6.11, -9.99], ["Al", 14.09, -4.03, -10.07], ["Al", 16.09, -2.02, -10.04], ["Al", 10.1, -10.04, -8.06], ["Al", 12.11, -8.07, -8.03], ["Al", 14.13, -6.04, -8.03], ["Al", 16.12, -4.06, -8.08], ["Al", 10.06, -12.08, -6.04], ["Al", 12.08, -10.08, -6.03], ["Al", 14.11, -8.06, -6.04], ["Al", 16.12, -6.03, -6.03], ["Al", 18.17, -4.06, -6.11], ["Al", 10.09, -14.11, -4.01], ["Al", 12.08, -12.09, -4.03], ["Al", 14.1, -10.07, -4.03], ["Al", 16.11, -8.05, -4.03], ["Al", 18.09, -6.01, -4.02], ["Al", 10.15, -16.04, -1.95], ["Al", 12.12, -14.07, -2.0], ["Al", 14.11, -12.08, -2.02], ["Al", 16.11, -10.06, -2.03], ["Al", 18.12, -8.05, -2.03], ["Al", 16.1, -12.07, -0.02], ["Al", 18.12, -10.05, -0.02], ["Al", 20.15, -8.03, -0.03], ["Al", 6.05, -8.05, -10.08], ["Al", 8.09, -6.03, -10.04], ["Al", 10.02, -3.95, -9.99], ["Al", 6.07, -10.08, -8.08], ["Al", 8.06, -8.05, -8.06], ["Al", 10.09, -6.04, -8.05], ["Al", 12.09, -4.02, -8.05], ["Al", 14.05, -2.0, -8.09], ["Al", 16.11, 0.05, -8.1], ["Al", 5.99, -12.03, -5.98], ["Al", 8.04, -10.07, -6.04], ["Al", 10.06, -8.06, -6.04], ["Al", 12.09, -6.04, -6.04], ["Al", 14.1, -4.01, -6.04], ["Al", 16.1, -1.99, -6.26], ["Al", 8.05, -12.09, -4.04], ["Al", 10.06, -10.08, -4.03], ["Al", 12.08, -8.07, -4.04], ["Al", 14.07, -6.07, -4.02], ["Al", 16.02, -4.08, -3.96], ["Al", 8.06, -14.1, -2.03], ["Al", 10.06, -12.08, -2.01], ["Al", 12.07, -10.07, -2.02], ["Al", 14.08, -8.06, -2.02], ["Al", 16.08, -6.06, -2.0], ["Al", 18.09, -4.01, -2.04], ["Al", 8.06, -16.1, -0.02], ["Al", 10.08, -14.07, 0.02], ["Al", 12.06, -12.04, 0.01], ["Al", 14.08, -10.06, -0.01], ["Al", 16.09, -8.06, -0.01], ["Al", 18.1, -6.04, -0.03], ["Al", 14.09, -12.04, 2.04], ["Al", 16.08, -10.04, 1.98], ["Al", 18.12, -8.01, 1.97], ["Al", 4.06, -8.07, -8.09], ["Al", 6.04, -6.05, -8.05], ["Al", 8.05, -4.02, -8.02], ["Al", 6.03, -8.06, -6.04], ["Al", 8.06, -6.05, -6.04], ["Al", 10.08, -4.03, -6.04], ["Al", 12.1, -2.0, -6.04], ["Al", 14.03, 0.09, -6.12], ["Al", 6.01, -10.04, -4.01], ["Al", 8.05, -8.06, -4.03], ["Al", 10.07, -6.05, -4.04], ["Al", 12.07, -4.05, -4.02], ["Al", 14.03, -2.08, -3.95], ["Al", 16.2, 0.08, -3.95], ["Al", 6.02, -12.1, -2.06], ["Al", 8.05, -10.07, -2.01], ["Al", 10.09, -8.05, -2.04], ["Al", 12.07, -6.05, -2.01], ["Al", 14.06, -4.05, -1.97], ["Al", 16.12, -2.0, -2.02], ["Al", 8.05, -12.08, -0.01], ["Al", 10.05, -10.06, 0.0], ["Al", 12.07, -8.05, 0.0], ["Al", 14.08, -6.05, 0.01], ["Al", 16.11, -4.03, -0.01], ["Al", 8.05, -14.1, 2.0], ["Al", 10.09, -12.09, 2.03], ["Al", 12.08, -10.05, 2.02], ["Al", 14.08, -8.04, 2.01], ["Al", 16.11, -6.02, 2.0], ["Al", 18.14, -4.01, 2.0], ["Al", 14.11, -10.04, 4.03], ["Al", 16.09, -8.01, 4.01], ["Al", 18.14, -6.02, 4.01], ["Al", 4.02, -6.05, -6.05], ["Al", 6.05, -4.04, -6.03], ["Al", 8.08, -2.01, -6.02], ["Al", 4.09, -7.96, -3.95], ["Al", 6.07, -6.02, -4.02], ["Al", 8.08, -4.02, -4.03], ["Al", 10.09, -2.0, -4.02], ["Al", 12.11, 0.01, -4.03], ["Al", 14.11, 2.02, -4.03], ["Al", 6.07, -8.04, -1.98], ["Al", 8.08, -6.02, -2.03], ["Al", 10.08, -4.02, -2.02], ["Al", 12.07, -2.01, -1.99], ["Al", 14.12, 0.01, -2.02], ["Al", 5.97, -10.14, -0.08], ["Al", 8.13, -7.98, -0.06], ["Al", 10.09, -6.01, 0.0], ["Al", 12.08, -4.02, 0.01], ["Al", 14.1, -2.01, -0.02], ["Al", 16.13, 0.02, 0.0], ["Al", 6.04, -12.08, 1.99], ["Al", 8.12, -10.14, 2.08], ["Al", 10.06, -8.05, 2.02], ["Al", 12.07, -6.04, 2.02], ["Al", 14.1, -4.03, 2.0], ["Al", 16.11, -2.03, 1.97], ["Al", 8.07, -12.12, 4.03], ["Al", 10.1, -10.07, 4.04], ["Al", 12.08, -8.04, 4.03], ["Al", 14.09, -6.02, 4.03], ["Al", 16.12, -4.01, 4.01], ["Al", 14.1, -8.03, 6.04], ["Al", 16.13, -6.02, 6.03], ["Al", 18.14, -4.02, 6.03], ["Al", 16.12, 2.01, -6.05], ["Al", 4.07, -4.02, -4.01], ["Al", 6.07, -2.02, -4.03], ["Al", 8.08, 0.01, -4.02], ["Al", 4.07, -6.01, -1.95], ["Al", 6.07, -4.02, -2.0], ["Al", 8.08, -2.0, -2.02], ["Al", 10.08, 0.02, -2.01], ["Al", 12.1, 2.02, -2.02], ["Al", 14.11, 4.04, -2.01], ["Al", 4.04, -8.05, 0.0], ["Al", 6.06, -6.04, 0.03], ["Al", 8.08, -4.02, 0.0], ["Al", 10.07, -2.0, 0.0], ["Al", 12.08, 0.01, -0.02], ["Al", 14.1, 2.02, 0.0], ["Al", 5.97, -7.98, 2.09], ["Al", 8.06, -6.04, 2.02], ["Al", 10.07, -4.02, 2.02], ["Al", 12.08, -2.02, 2.01], ["Al", 14.08, -0.01, 1.97], ["Al", 6.04, -10.07, 4.01], ["Al", 8.05, -8.06, 4.02], ["Al", 10.06, -6.04, 4.03], ["Al", 12.08, -4.03, 4.03], ["Al", 14.07, -2.03, 4.0], ["Al", 16.04, -0.06, 3.94], ["Al", 6.05, -12.12, 6.0], ["Al", 8.08, -10.09, 6.0], ["Al", 10.07, -8.04, 6.04], ["Al", 12.09, -6.03, 6.04], ["Al", 14.11, -4.01, 6.03], ["Al", 16.1, -1.99, 6.01], ["Al", 12.08, -8.03, 8.05], ["Al", 14.13, -6.02, 8.02], ["Al", 16.13, -4.0, 8.05], ["Al", 2.02, -4.0, -1.99], ["Al", 4.06, -2.04, -2.02], ["Al", 6.05, -0.02, -2.04], ["Al", 4.04, -4.01, 0.02], ["Al", 6.06, -2.0, -0.01], ["Al", 8.06, 0.02, 0.0], ["Al", 10.06, 2.02, 0.0], ["Al", 12.07, 4.01, 0.01], ["Al", 4.01, -6.01, 2.02], ["Al", 6.08, -4.01, 1.99], ["Al", 8.07, -2.0, 2.02], ["Al", 10.1, -0.02, 2.02], ["Al", 12.08, 2.0, 2.01], ["Al", 4.0, -8.04, 4.04], ["Al", 6.03, -6.01, 4.05], ["Al", 8.06, -4.02, 4.03], ["Al", 10.08, -2.01, 4.03], ["Al", 12.1, 0.0, 4.02], ["Al", 6.05, -8.08, 6.04], ["Al", 8.05, -6.04, 6.04], ["Al", 10.07, -4.02, 6.04], ["Al", 12.09, -1.99, 6.03], ["Al", 6.1, -10.15, 7.97], ["Al", 8.03, -8.06, 8.02], ["Al", 10.07, -6.03, 8.06], ["Al", 2.01, -2.01, 0.0], ["Al", 4.01, -0.01, -0.02], ["Al", 5.98, 1.96, -0.06], ["Al", 2.02, -4.02, 2.01], ["Al", 4.05, -1.97, 1.98], ["Al", 6.06, 0.02, 2.01], ["Al", 4.11, -3.93, 3.95], ["Al", 4.09, -6.08, 6.08], ["Al", 3.96, -8.01, 8.01], ["Al", 18.07, -2.09, -12.0]]}, "run_times": ["relaxations with the learned potential PET-MAD, and not DFT, 5 runs (59 to 214 atoms): 27 to 49 s each on 4 vCPUs (AMD EPYC).", "PBEsol relaxation, in VASP, 4 runs (208 to 214 atoms): 209 to 451 s each on 32 vCPUs (AMD EPYC).", "r²SCAN single point with optical matrix elements, in VASP, 6 runs (208 to 214 atoms): 614 to 2,113 s each on 32 vCPUs (AMD EPYC, Intel Xeon).", "PBEsol single point with optical matrix elements, in VASP, 6 runs (208 to 214 atoms): 307 to 1,431 s each on 32 vCPUs (AMD EPYC, Intel Xeon).", "LDA single point with optical matrix elements, in VASP, 6 runs (208 to 214 atoms): 200 to 846 s each on 32 vCPUs (AMD EPYC, Intel Xeon)."]}